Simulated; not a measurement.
{"formula": "Mg16ZnAl12", "space_group": "I-43m", "property": "relaxed structure and formation energy", "method": {"name": "r²SCAN", "program": "dft", "known_error": "On alloys and other crystals with few anions or none in our tests, it missed measured formation enthalpies by 0.05 eV per atom and volumes by 1.5% on average. Its competing phases and elements may have used any of our builds. Put on one zero, their energies agreed within 0.13 meV per atom in nine of ten, but about one magnetic run in fifty ended in another state."}, "notes": ["A learned potential took the relaxation's first steps, and DFT finished it. No distortion of lower symmetry was looked for, except any that an order of spins or orbitals brings, so the crystal may be unstable against one.", "The hull is built from a list of measured and predicted phases of these elements, in the same method. Most of those were relaxed by a learned potential and then loosely by DFT, which in a few left the potential's cell as it was.", "The states at the Fermi level are averaged over about 0.1 eV.", "A label such as Mg1 counts that element's sites, in the structure's order.", "The formation energy is relative to hcp Mg, hcp Zn and fcc Al.", "The relaxed crystal is itself among the listed phases, one from the Materials Project."], "caution": "Some of these results are doubtful; see the notes after them.", "structure": {"cell": {"a": 10.442}, "sites": [["Mg", "8c", 0.1658, 0.1658, 0.1658], ["Mg", "24g", 0.1431, 0.1431, 0.4566], ["Zn", "2a", 0, 0, 0], ["Al", "24g", 0.0913, 0.0913, 0.723]], "relaxed_in": "r²SCAN", "before_relaxation": {"source": "a calculated one from the Materials Project", "space_group": "I-43m", "cell": {"a": 10.512}, "sites": [["Mg", "8c", 0.1654, 0.1654, 0.1654], ["Mg", "24g", 0.1428, 0.1428, 0.4559], ["Zn", "2a", 0, 0, 0], ["Al", "24g", 0.0913, 0.0913, 0.7229]]}}, "values": {"formation_energy_eV_per_atom": 0.006, "energy_above_hull_meV_per_atom": 31, "cohesive_energy_eV_per_atom": 2.47, "band_gap_eV": 0.0, "states_at_fermi_level_per_eV_per_atom": 0.29, "unenhanced_sommerfeld_coefficient_mJ_per_K2_per_mol_of_atoms": 0.69, "density_g_per_cm3": 2.27, "volume_Å3_per_atom": 19.63, "magnetic_order": "none", "dimensions_of_bonding": 3, "is_polar": false, "nearest_neighbours_Å": {"Al–Al": 2.7, "Mg–Al": 2.89, "Mg–Zn": 3.0}, "neighbours": {"Mg1": "1 Zn at 3.00 Å, 6 Al at 3.03 Å and 6 Mg (3 at 3.05 and 3 at 3.57 Å)", "Mg2": "5 Al (1 at 2.89, 2 at 2.94 and 2 at 3.13 Å) and 8 Mg (7 at 3.05 to 3.14 and 1 at 3.57 Å)", "Zn": "4 Mg at 3.00 Å and 12 Al at 3.19 Å", "Al": "3 Al (1 at 2.70 and 2 at 2.74 Å), 7 Mg at 2.89 to 3.13 Å and 1 Zn at 3.19 Å"}, "lowest_mixture_of_other_formulas": [{"formula": "Mg3Al2", "space_group": "P4_132", "share_of_atoms": 0.754, "formation_energy_eV_per_atom": -0.018, "structure_is_from": "OQMD"}, {"formula": "MgAl2", "space_group": "P6_3/mmc", "share_of_atoms": 0.142, "formation_energy_eV_per_atom": -0.012, "structure_is_from": "the Materials Project"}, {"formula": "Mg3Zn2Al", "space_group": "Fd-3m", "share_of_atoms": 0.103, "formation_energy_eV_per_atom": -0.094, "structure_is_by_analogy": true}], "energy_above_that_mixture_meV_per_atom": 31}, "notes_on_the_results": {"notes": ["Another structure of this formula, one from the Materials Project in space group Cm, lies 23 meV per atom below the crystal. That structure has a formation energy of −0.017 eV per atom and 19.5 Å³ per atom, and is listed with 29 atoms in its primitive cell. On its own mesh of k-points, that structure's gap is zero in r²SCAN.", "No moments survive from a start with parallel spins."]}, "run_times": {"relaxation_and_ground_state": ["The learned potential PET-MAD, first guess at the structure, which DFT may not use (29 atoms): 14 s on 4 vCPUs (AMD EPYC).", "r²SCAN single point, 2 runs (29 atoms): 20 s (3×3×3 k-mesh, spin-polarised) and 23 s (4×4×4 k-mesh, light settings) on 4 vCPUs.", "r²SCAN single point, 2 runs (29 atoms): 8 s (4×4×4 k-mesh, spin-polarised, light settings) and 12 s (6×6×6 k-mesh) on 16 vCPUs.", "r²SCAN relaxation (29 atoms, 4×4×4 k-mesh, 4 steps): 10 s on 16 vCPUs (Intel Xeon).", "r²SCAN single point with band energies (29 atoms, 5×5×5 k-mesh, bands at 29 k-points): 28 s on 16 vCPUs (Intel Xeon).", "Together these used 19 vCPU-minutes."]}}